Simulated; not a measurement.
{"formula": "V2AlC", "space_group": "P6_3/mmc", "property": "the optical frequencies, with the atoms that move in each", "method": {"name": "lattice dynamics at Γ, starting from the crystal as relaxed in PBE+D3", "program": "our DFT code", "run_in": "PBE+D3", "as_run": ["Our DFT code calculated the vibrations at Γ by perturbation theory in PBE+D3, for the relaxed crystal."], "in_general": "The harmonic frequencies at the zone centre of the primitive cell are calculated in the ground state's own method and magnetic order, for a metal or an insulator. They leave out the longitudinal shift, anharmonicity and the rest of the zone, so they can't show that a crystal is stable. Against 15 or more crystals' measurements, r²SCAN's and HSE06's highest frequency was typically 2 or 3% off, more if soft. Our DFT code gives the force constants, or VASP the forces on displaced atoms, from which our own scripts take them. The scripts impose the crystal's symmetry and the acoustic sum rule, and find the modes."}, "notes": ["Our DFT code calculated the vibrations at Γ by perturbation theory in PBE+D3, for the relaxed crystal."], "structure": {"cell": {"a": 2.868, "c": 12.984}, "sites": [["V", "4f", "1/3", "2/3", 0.5865], ["Al", "2c", "1/3", "2/3", 0.25], ["C", "2a", 0, 0, 0]], "relaxed_in": "PBE+D3", "starting_structure": "a calculated one from the Materials Project"}, "values": {"lowest_optical_vibration_at_Γ_in_cm⁻¹": 114, "highest_vibration_at_Γ_without_the_longitudinal_shift_in_cm⁻¹": 719}, "notes_on_the_results": {"notes": ["Optical vibrations at Γ in cm⁻¹, each with the element that has the largest share of its kinetic energy: 114 (×2, 90% V), 166 (×2, 87% Al), 172 (90% V), 203 (×2, 81% Al), 266 (×2, 100% V), 268 (×2, 87% V), 270 (61% Al), 373 (100% V), 375 (81% Al), 416 (61% V), 687 (90% C), 688 (90% C), 718 (×2, 90% C), 719 (×2, 90% C).", "Each element's frequency in cm⁻¹, if one of its atoms moved in every primitive cell, all in step, with the other atoms held, as a root mean square over sites and directions: V 281, Al 244 and C 672. That leaves out the forces between an atom and its own copies, the nearest 2.9 Å away, so an atom that moved alone could be far faster. The root mean square of all the frequencies at Γ, with the three acoustic ones as zero, is 409 cm⁻¹."]}, "run_times": {"this_calculation": ["Our DFT code, PBE+D3 DFPT Γ-point phonons with their ground state (8 atoms, 1,156 k-points): 49 s on 16 vCPUs (Intel Xeon)."]}}